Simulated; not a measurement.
{"formula": "Ti2SnO6", "space_group": "P-31m", "property": "point defect", "of": {"defect": "Sn vacancy"}, "method": {"name": "HSE06 supercell at one k-point, with the atoms held where r²SCAN left them after a search in PBEsol, and corrected for its size", "program": "VASP 6.6.1, with our DFT code for the band gap and the permittivities, and pydefect 0.10.1 for the correction", "known_error": "This sort of defect wasn't checked systematically, but donors' levels deeper than 0.1 eV were 0.3 eV from measured ones on average, and anion vacancies' 0.5 eV."}, "notes": ["Charges from +2 to −4 were calculated, in a supercell of 72 atoms whose images lie 10.0 Å apart. There, at one mean-value k-point, away from Γ, VASP relaxed 41 defect structures with PBEsol, and then, with r²SCAN, the best at each charge that the defect held. A relaxation stops, often at its first step in the second functional, once it is predicted to gain under 4 meV more in the first or 8 meV in the second, and that gain is counted. One that runs out of steps may have up to 50 meV left. The size correction (after Kumagai and Oba) uses a static permittivity of 18 to 58 by axis.", "VASP then ran HSE06 on seven of the defect's structures and on the perfect cell, with the atoms held. Those are the states that were stable in r²SCAN or might become so, and the hybrid hasn't tested any other charge. The valence-band top is the perfect cell's highest level, moved by r²SCAN's step from its k-point to the true top, and the gap of 3.5 eV is HSE06's by our DFT code. These values leave out spin–orbit coupling, which hardly changes the ground state's gap.", "At a charge of −2 or above, the vacancy's holes can bond the anions around it in many ways. So further starting structures brought those anions together, or moved one towards the empty site. The most promising new structures, if any, were also relaxed in r²SCAN, and count where it finds them clearly lower. A still lower one isn't ruled out.", "Each charge's spin was chosen at a k-point that splits degenerate levels, and in PBEsol unless another came close there, so a higher one may be the true one. Only the nearest neighbours are listed, so longer bonds may be left out.", "In such a compound of Ti, HSE06's gap may be too wide as well as too narrow, and the levels' depths err with it.", "The remaining notes are on the crystal's structure and ground state.", "The gap in r²SCAN is typically 20 to 30% too narrow, by our tests."], "caution": "Some of these results are doubtful; see the notes after them.", "structure": {"cell": {"a": 5.012, "c": 4.449}, "sites": [["Ti", "2c", "1/3", "2/3", 0], ["Sn", "1b", 0, 0, 0.5], ["O", "6k", 0.3435, 0, 0.2356]], "relaxed_in": "r²SCAN", "starting_structure": "a calculated one from the Alexandria database"}, "values": {"host_band_gap_eV": 3.47, "stable_charges": [2, 1, 0, -4], "further_charges_may_be_stable": true, "transition_levels": [{"charges": "+2/+1", "above_valence_band_eV": 0.36, "below_conduction_band_eV": 3.12}, {"charges": "+1/0", "above_valence_band_eV": 1.13, "below_conduction_band_eV": 2.34}, {"charges": "0/-4", "above_valence_band_eV": 1.39, "below_conduction_band_eV": 2.09}]}, "ground_state": {"method": "r²SCAN", "program": "our DFT code", "energy_above_hull_meV_per_atom": 45, "magnetic_order": "none"}, "notes_on_the_results": {"notes": ["As the Fermi level rises through the gap, the defect's charge goes from +2 to +1, then 0, then −4. (+2/+1) lies 0.36 eV above the valence-band top and 3.12 eV below the conduction-band bottom. (+1/0) lies 1.13 eV above the valence-band top and 2.34 eV below the conduction-band bottom. (0/−4) lies 1.39 eV above the valence-band top and 2.09 eV below the conduction-band bottom. It takes more than one electron at once (negative U), and there the charge −1 lies 0.82 eV higher, −2 lies 1.66 eV higher and −3 lies 0.62 eV higher.", "Counting from the valence-band top, the study from r²SCAN's energies, in the same gap, has (+2/+1) at 0.76 eV; (+1/0) at 1.06 eV; (0/−4) at 1.28 eV.", "At a charge of −4, its 6 nearest O (at first 2.09 Å away) move about 0.15 Å outwards. At a charge of 0, with two unpaired electrons and 91% of the atoms' spin on two O, one O atom nearby moves 2.1 Å, into the empty site, and then has 1 O at 1.24 Å. At a charge of +1, with one unpaired electron and 91% of the atoms' spin on three O, one O atom nearby moves 2.1 Å, into the empty site, and then has 2 O at 1.35 Å. At a charge of +2, one O atom nearby moves 2.6 Å, into the empty site, and then has 2 O at 1.31 Å.", "At a charge of 0, HSE06 leaves a force of 1.8 eV/Å, net of any in the perfect cell, on an atom, so that state might gain up to some tenths of an eV by relaxing.", "The study in r²SCAN has these doubts, which the hybrid hasn't tested. With the Fermi level at the valence-band top, Ti on Sn's site and a distant vacancy of Ti together cost 2.2 eV less, so there this vacancy may turn into such a pair."]}, "run_times": {"this_property": ["Our DFT code, r²SCAN single point (9 atoms, 5×5×5 k-mesh): 5 s on 4 vCPUs (Intel Xeon 6975P-C).", "Our DFT code, HSE06 single point with band energies (9 atoms, 5×5×5 k-mesh, bands at 5 k-points): 22 s on 16 vCPUs (AMD EPYC).", "Our DFT code, r²SCAN single point with band energies (9 atoms, 252 k-points, bands at 4 k-points): 5 s on 4 vCPUs (Intel Xeon 6975P-C).", "Our DFT code, r²SCAN DFPT Γ-point phonons, permittivity and Born charges with their ground state (9 atoms, 150 k-points, further k-points of its own for the field's response): 42 s on 4 vCPUs (Intel Xeon 6975P-C).", "pydefect, finite-size charge corrections, 42 runs: 2 to 4 s each on 4 vCPUs, summing to 1.8 min.", "Its runs, timed or not, include those on the perfect crystal, and the semilocal search for the defect's structures."]}}